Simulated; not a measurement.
{"series": "Ions by the loss of Cl from MOCl3, in the gas", "what_changes": "the central atom, M", "about": "These values are gathered from the members' own records, and the series may have further members that aren't given here. A pair of members is compared in the methods that have both. The methods disagree on it if two put it in opposite orders, each by more than any stated margin, and it's otherwise too close to tell if one is within that margin. Signs are counted likewise. A percentage is null where the mean size is within the margin. Agreement between methods doesn't show that they're right.", "quantities": [{"quantity": "the threshold at 0 K of dissociative attachment, with the electron on what is lost, in eV", "methods_and_checks": ["A threshold is the least energy that an electron has to bring for the parts at rest, with no barrier or resonance calculated, and a negative one means that the step gives out energy. Single points in PySCF, in a triple-zeta basis with diffuse functions (quadruple zeta for CCSD(T)), on ωB97X-D3(BJ) structures, with a shared spin–orbit shift and, unless the value is vertical, zero-point energy. A member may never have been made. Each ion has the lowest form that any start reached. Other isomers weren't searched for, and may lie lower. Thresholds of attachment aren't checked against measurements."], "members": [{"member": "e⁻ + VOCl3 → VOCl2 + Cl⁻", "note": "ωB97M-V is 0.51 eV from CCSD(T) for this value, so the main value is unsure. CCSD(T) is unsure, since its triples move it by 0.79 eV for this value.", "ωB97M-V": -0.56, "PBE0-D3(BJ)": -0.3, "r²SCAN-D4": 0.11, "B2GP-PLYP-D3(BJ)": 0.31, "CCSD(T)": -0.05}, {"member": "e⁻ + NbOCl3 → NbOCl2 + Cl⁻", "ωB97M-V": 0.81, "PBE0-D3(BJ)": 0.95, "r²SCAN-D4": 1.04, "B2GP-PLYP-D3(BJ)": 1.04, "CCSD(T)": 0.94}, {"member": "e⁻ + TaOCl3 → TaOCl2 + Cl⁻", "ωB97M-V": 1.25, "PBE0-D3(BJ)": 1.33, "r²SCAN-D4": 1.36, "B2GP-PLYP-D3(BJ)": 1.42, "CCSD(T)": 1.3}, {"member": "e⁻ + CrOCl3 → CrOCl2 + Cl⁻", "note": "ωB97M-V is 0.43 eV from CCSD(T) for this value, so the main value is unsure. CCSD(T) is unsure, since its triples move it by 0.83 eV for this value. Its own record has more doubts.", "ωB97M-V": -1.6, "PBE0-D3(BJ)": -1.37, "r²SCAN-D4": -0.84, "B2GP-PLYP-D3(BJ)": -1.63, "CCSD(T)": -1.17}, {"member": "e⁻ + MoOCl3 → MoOCl2 + Cl⁻", "ωB97M-V": -0.37, "PBE0-D3(BJ)": -0.18, "r²SCAN-D4": 0.0, "B2GP-PLYP-D3(BJ)": -0.06, "CCSD(T)": -0.24}, {"member": "e⁻ + WOCl3 → WOCl2 + Cl⁻", "note": "The singlet of WOCl2 lies too close to its triplet to be sure of its spin.", "ωB97M-V": 0.16, "PBE0-D3(BJ)": 0.26, "r²SCAN-D4": 0.35, "B2GP-PLYP-D3(BJ)": 0.37, "CCSD(T)": 0.19}, {"member": "e⁻ + ReOCl3 → ReOCl2 + Cl⁻", "ωB97M-V": -0.56, "PBE0-D3(BJ)": -0.3, "r²SCAN-D4": -0.24, "B2GP-PLYP-D3(BJ)": -0.4, "CCSD(T)": -0.55}, {"member": "e⁻ + RuOCl3 → RuOCl2 + Cl⁻", "note": "The methods disagree on the spin of RuOCl2: the triplet is lower in r²SCAN-D4, by up to 0.03 eV. The relaxed RuOCl2 is taken as the singlet in every method. In the reference determinant of CCSD(T), RuOCl2 is a mixture of spins (⟨S²⟩ is 0.45, against 0.00 for a pure singlet), which makes CCSD(T) less sure.", "ωB97M-V": -1.44, "PBE0-D3(BJ)": -1.12, "r²SCAN-D4": -0.88, "B2GP-PLYP-D3(BJ)": -1.21, "CCSD(T)": -1.31}, {"member": "e⁻ + OsOCl3 → OsOCl2 + Cl⁻", "ωB97M-V": -1.11, "PBE0-D3(BJ)": -0.85, "r²SCAN-D4": -0.69, "B2GP-PLYP-D3(BJ)": -0.97, "CCSD(T)": -1.12}, {"member": "e⁻ + IrOCl3 → IrOCl2 + Cl⁻", "ωB97M-V": -1.58, "PBE0-D3(BJ)": -1.42, "r²SCAN-D4": -1.32, "B2GP-PLYP-D3(BJ)": -1.36, "CCSD(T)": -1.47}, {"member": "e⁻ + POCl3 → POCl2 + Cl⁻", "ωB97M-V": 0.12, "PBE0-D3(BJ)": 0.1, "r²SCAN-D4": -0.01, "B2GP-PLYP-D3(BJ)": 0.09, "CCSD(T)": 0.15}, {"member": "e⁻ + AsOCl3 → AsOCl2 + Cl⁻", "ωB97M-V": -0.77, "PBE0-D3(BJ)": -0.73, "r²SCAN-D4": -0.83, "B2GP-PLYP-D3(BJ)": -0.56, "CCSD(T)": -0.58}, {"member": "e⁻ + SbOCl3 → SbOCl2 + Cl⁻", "ωB97M-V": -1.01, "PBE0-D3(BJ)": -0.94, "r²SCAN-D4": -0.94, "B2GP-PLYP-D3(BJ)": -0.76, "CCSD(T)": -0.67}], "agreement": {"margin": 0.05, "all methods": {"on_each_member's_sign": {"agree": 10, "disagree": 1, "too_close_to_tell": 2}, "on_each_pair's_order": {"agree": 63, "disagree": 8, "too_close_to_tell": 7}}, "PBE0-D3(BJ) against ωB97M-V": {"on_each_member's_sign": {"agree": 13, "disagree": 0}, "on_each_pair's_order": {"agree": 74, "disagree": 1, "too_close_to_tell": 3}, "mean_difference": 0.161, "mean_absolute_difference_as_percent_of_the_mean_size": 18.8, "mean_absolute_difference_in_changes_between_members_as_percent_of_their_mean_size": 11.7}, "r²SCAN-D4 against ωB97M-V": {"on_each_member's_sign": {"agree": 10, "disagree": 1, "too_close_to_tell": 2}, "on_each_pair's_order": {"agree": 65, "disagree": 6, "too_close_to_tell": 7}, "mean_difference": 0.29, "mean_absolute_difference_as_percent_of_the_mean_size": 36.6, "mean_absolute_difference_in_changes_between_members_as_percent_of_their_mean_size": 30.3}, "B2GP-PLYP-D3(BJ) against ωB97M-V": {"on_each_member's_sign": {"agree": 12, "disagree": 1}, "on_each_pair's_order": {"agree": 73, "disagree": 2, "too_close_to_tell": 3}, "mean_difference": 0.226, "mean_absolute_difference_as_percent_of_the_mean_size": 27.0, "mean_absolute_difference_in_changes_between_members_as_percent_of_their_mean_size": 19.4}, "CCSD(T) against ωB97M-V": {"on_each_member's_sign": {"agree": 12, "disagree": 0, "too_close_to_tell": 1}, "on_each_pair's_order": {"agree": 71, "disagree": 2, "too_close_to_tell": 5}, "mean_difference": 0.16, "mean_absolute_difference_as_percent_of_the_mean_size": 18.5, "mean_absolute_difference_in_changes_between_members_as_percent_of_their_mean_size": 17.5}}}, {"quantity": "the threshold at 0 K of dissociative ionisation, in eV", "methods_and_checks": ["A threshold is the least energy that an electron has to bring for the parts at rest, with no barrier or resonance calculated, and a negative one means that the step gives out energy. Single points in PySCF, in a triple-zeta basis with diffuse functions (quadruple zeta for CCSD(T)), on ωB97X-D3(BJ) structures, with a shared spin–orbit shift and, unless the value is vertical, zero-point energy. A member may never have been made. Each ion has the lowest form that any start reached. Other isomers weren't searched for, and may lie lower. The check that follows covers only the members that are marked as within it. On 16 measured thresholds of dissociative ionisation (of halomethanes, three hydrides and three carbonyls), ωB97M-V is off by a mean of 0.25 eV (2.1%), which passes the limit of 3% that was set beforehand, as do its trends."], "members": [{"member": "e⁻ + VOCl3 → VOCl2⁺ + Cl + 2 e⁻", "ωB97M-V": 13.14, "PBE0-D3(BJ)": 13.16, "r²SCAN-D4": 13.24, "B2GP-PLYP-D3(BJ)": 13.04, "CCSD(T)": 13.14}, {"member": "e⁻ + NbOCl3 → NbOCl2⁺ + Cl + 2 e⁻", "ωB97M-V": 13.13, "PBE0-D3(BJ)": 13.1, "r²SCAN-D4": 13.14, "B2GP-PLYP-D3(BJ)": 13.09, "CCSD(T)": 13.12}, {"member": "e⁻ + TaOCl3 → TaOCl2⁺ + Cl + 2 e⁻", "ωB97M-V": 13.56, "PBE0-D3(BJ)": 13.5, "r²SCAN-D4": 13.57, "B2GP-PLYP-D3(BJ)": 13.51, "CCSD(T)": 13.51}, {"member": "e⁻ + CrOCl3 → CrOCl2⁺ + Cl + 2 e⁻", "note": "In the reference determinant of B2GP-PLYP-D3(BJ), CrOCl3 is a mixture of spins (⟨S²⟩ is 1.31, against 0.75 for a pure doublet), which makes B2GP-PLYP-D3(BJ) less sure. In the reference determinant of CCSD(T), CrOCl2⁺ is a mixture of spins (⟨S²⟩ is 1.06, against 0.75 for a pure doublet), which makes CCSD(T) and B2GP-PLYP-D3(BJ) less sure.", "ωB97M-V": 12.7, "PBE0-D3(BJ)": 12.71, "r²SCAN-D4": 12.77, "B2GP-PLYP-D3(BJ)": 12.66, "CCSD(T)": 12.74}, {"member": "e⁻ + MoOCl3 → MoOCl2⁺ + Cl + 2 e⁻", "ωB97M-V": 12.56, "PBE0-D3(BJ)": 12.55, "r²SCAN-D4": 12.54, "B2GP-PLYP-D3(BJ)": 12.46, "CCSD(T)": 12.48}, {"member": "e⁻ + WOCl3 → WOCl2⁺ + Cl + 2 e⁻", "ωB97M-V": 12.53, "PBE0-D3(BJ)": 12.49, "r²SCAN-D4": 12.46, "B2GP-PLYP-D3(BJ)": 12.43, "CCSD(T)": 12.41}, {"member": "e⁻ + ReOCl3 → ReOCl2⁺ + Cl + 2 e⁻", "note": "The methods disagree on the spin of ReOCl2⁺: the singlet is lower in B2GP-PLYP-D3(BJ), by up to 0.06 eV. The relaxed ReOCl2⁺ is taken as the triplet in every method.", "ωB97M-V": 12.2, "PBE0-D3(BJ)": 12.17, "r²SCAN-D4": 12.17, "B2GP-PLYP-D3(BJ)": 12.21, "CCSD(T)": 12.07}, {"member": "e⁻ + RuOCl3 → RuOCl2⁺ + Cl + 2 e⁻", "note": "In the reference determinant of B2GP-PLYP-D3(BJ), RuOCl2⁺ is a mixture of spins (⟨S²⟩ is 0.97, against 0.75 for a pure doublet), which makes B2GP-PLYP-D3(BJ) less sure.", "ωB97M-V": 12.14, "PBE0-D3(BJ)": 12.15, "r²SCAN-D4": 12.16, "B2GP-PLYP-D3(BJ)": 12.27, "CCSD(T)": 11.99}, {"member": "e⁻ + OsOCl3 → OsOCl2⁺ + Cl + 2 e⁻", "ωB97M-V": 11.74, "PBE0-D3(BJ)": 11.75, "r²SCAN-D4": 11.7, "B2GP-PLYP-D3(BJ)": 11.64, "CCSD(T)": 11.59}, {"member": "e⁻ + IrOCl3 → IrOCl2⁺ + Cl + 2 e⁻", "ωB97M-V": 11.82, "PBE0-D3(BJ)": 11.77, "r²SCAN-D4": 11.71, "B2GP-PLYP-D3(BJ)": 11.6, "CCSD(T)": 11.64}, {"member": "e⁻ + POCl3 → POCl2⁺ + Cl + 2 e⁻", "ωB97M-V": 12.54, "PBE0-D3(BJ)": 12.6, "r²SCAN-D4": 12.54, "B2GP-PLYP-D3(BJ)": 12.45, "CCSD(T)": 12.51}, {"member": "e⁻ + AsOCl3 → AsOCl2⁺ + Cl + 2 e⁻", "ωB97M-V": 12.43, "PBE0-D3(BJ)": 12.45, "r²SCAN-D4": 12.41, "B2GP-PLYP-D3(BJ)": 12.31, "CCSD(T)": 12.35}, {"member": "e⁻ + SbOCl3 → SbOCl2⁺ (rearranged) + Cl + 2 e⁻", "note": "SbOCl2⁺ has 1 new O–Cl contact at a bonding distance (1.70 Å). So this value isn't comparable with an intact ion's.", "ωB97M-V": 11.85, "PBE0-D3(BJ)": 11.91, "r²SCAN-D4": 12.03, "B2GP-PLYP-D3(BJ)": 12.02, "CCSD(T)": 12.14}], "agreement": {"margin": 0.05, "all methods": {"on_each_member's_sign": {"agree": 13, "disagree": 0}, "on_each_pair's_order": {"agree": 67, "disagree": 3, "too_close_to_tell": 8}}, "PBE0-D3(BJ) against ωB97M-V": {"on_each_member's_sign": {"agree": 13, "disagree": 0}, "on_each_pair's_order": {"agree": 70, "disagree": 0, "too_close_to_tell": 8}, "mean_difference": -0.00231, "mean_absolute_difference_as_percent_of_the_mean_size": 0.3, "mean_absolute_difference_in_changes_between_members_as_percent_of_their_mean_size": 7.0}, "r²SCAN-D4 against ωB97M-V": {"on_each_member's_sign": {"agree": 13, "disagree": 0}, "on_each_pair's_order": {"agree": 70, "disagree": 0, "too_close_to_tell": 8}, "mean_difference": 0.00769, "mean_absolute_difference_as_percent_of_the_mean_size": 0.4, "mean_absolute_difference_in_changes_between_members_as_percent_of_their_mean_size": 13.0}, "B2GP-PLYP-D3(BJ) against ωB97M-V": {"on_each_member's_sign": {"agree": 13, "disagree": 0}, "on_each_pair's_order": {"agree": 70, "disagree": 1, "too_close_to_tell": 7}, "mean_difference": -0.05, "mean_absolute_difference_as_percent_of_the_mean_size": 0.8, "mean_absolute_difference_in_changes_between_members_as_percent_of_their_mean_size": 17.4}, "CCSD(T) against ωB97M-V": {"on_each_member's_sign": {"agree": 13, "disagree": 0}, "on_each_pair's_order": {"agree": 70, "disagree": 2, "too_close_to_tell": 6}, "mean_difference": -0.05, "mean_absolute_difference_as_percent_of_the_mean_size": 0.8, "mean_absolute_difference_in_changes_between_members_as_percent_of_their_mean_size": 19.6}}}, {"quantity": "the threshold at 0 K of dissociative attachment, with the electron on what remains, in eV", "methods_and_checks": ["A threshold is the least energy that an electron has to bring for the parts at rest, with no barrier or resonance calculated, and a negative one means that the step gives out energy. Single points in PySCF, in a triple-zeta basis with diffuse functions (quadruple zeta for CCSD(T)), on ωB97X-D3(BJ) structures, with a shared spin–orbit shift and, unless the value is vertical, zero-point energy. A member may never have been made. Each ion has the lowest form that any start reached. Other isomers weren't searched for, and may lie lower. Thresholds of attachment aren't checked against measurements."], "members": [{"member": "e⁻ + VOCl3 → VOCl2⁻ + Cl", "note": "ωB97M-V is 0.73 eV from CCSD(T) for this value, so the main value is unsure. CCSD(T) is unsure, since its triples move it by 1.29 eV for this value.", "ωB97M-V": 0.03, "PBE0-D3(BJ)": 0.35, "r²SCAN-D4": 1.11, "B2GP-PLYP-D3(BJ)": 1.24, "CCSD(T)": 0.76}, {"member": "e⁻ + NbOCl3 → NbOCl2⁻ + Cl", "note": "The singlet of NbOCl2⁻ lies too close to its triplet to be sure of its spin.", "ωB97M-V": 2.23, "PBE0-D3(BJ)": 2.35, "r²SCAN-D4": 2.59, "B2GP-PLYP-D3(BJ)": 2.55, "CCSD(T)": 2.39}, {"member": "e⁻ + TaOCl3 → TaOCl2⁻ + Cl", "ωB97M-V": 2.88, "PBE0-D3(BJ)": 3.07, "r²SCAN-D4": 3.23, "B2GP-PLYP-D3(BJ)": 3.03, "CCSD(T)": 2.82}, {"member": "e⁻ + CrOCl3 → CrOCl2⁻ + Cl", "note": "ωB97M-V is 0.67 eV from CCSD(T) for this value, so the main value is unsure. CCSD(T) is unsure, since its triples move it by 1.42 eV for this value. Its own record has more doubts.", "ωB97M-V": -1.08, "PBE0-D3(BJ)": -0.75, "r²SCAN-D4": 0.14, "B2GP-PLYP-D3(BJ)": -1.0, "CCSD(T)": -0.41}, {"member": "e⁻ + MoOCl3 → MoOCl2⁻ + Cl", "ωB97M-V": 1.01, "PBE0-D3(BJ)": 1.37, "r²SCAN-D4": 1.66, "B2GP-PLYP-D3(BJ)": 1.37, "CCSD(T)": 1.13}, {"member": "e⁻ + WOCl3 → WOCl2⁻ + Cl", "ωB97M-V": 1.72, "PBE0-D3(BJ)": 1.94, "r²SCAN-D4": 2.1, "B2GP-PLYP-D3(BJ)": 1.89, "CCSD(T)": 1.67}, {"member": "e⁻ + ReOCl3 → ReOCl2⁻ + Cl", "ωB97M-V": 1.05, "PBE0-D3(BJ)": 1.37, "r²SCAN-D4": 1.61, "B2GP-PLYP-D3(BJ)": 1.2, "CCSD(T)": 0.95}, {"member": "e⁻ + RuOCl3 → RuOCl2⁻ + Cl", "ωB97M-V": -0.96, "PBE0-D3(BJ)": -0.55, "r²SCAN-D4": -0.09, "B2GP-PLYP-D3(BJ)": -0.47, "CCSD(T)": -0.76}, {"member": "e⁻ + OsOCl3 → OsOCl2⁻ + Cl", "ωB97M-V": 0.05, "PBE0-D3(BJ)": 0.32, "r²SCAN-D4": 0.58, "B2GP-PLYP-D3(BJ)": 0.27, "CCSD(T)": 0.05}, {"member": "e⁻ + IrOCl3 → IrOCl2⁻ + Cl", "ωB97M-V": -0.89, "PBE0-D3(BJ)": -0.65, "r²SCAN-D4": -0.39, "B2GP-PLYP-D3(BJ)": -0.56, "CCSD(T)": -0.74}, {"member": "e⁻ + POCl3 → POCl2⁻ + Cl", "ωB97M-V": -0.01, "PBE0-D3(BJ)": 0.12, "r²SCAN-D4": 0.1, "B2GP-PLYP-D3(BJ)": -0.03, "CCSD(T)": 0.01}, {"member": "e⁻ + AsOCl3 → AsOCl2⁻ + Cl", "ωB97M-V": -1.43, "PBE0-D3(BJ)": -1.3, "r²SCAN-D4": -1.33, "B2GP-PLYP-D3(BJ)": -1.43, "CCSD(T)": -1.32}, {"member": "e⁻ + SbOCl3 → SbOCl2⁻ + Cl", "ωB97M-V": -1.45, "PBE0-D3(BJ)": -1.36, "r²SCAN-D4": -1.36, "B2GP-PLYP-D3(BJ)": -1.47, "CCSD(T)": -1.33}], "agreement": {"margin": 0.05, "all methods": {"on_each_member's_sign": {"agree": 9, "disagree": 1, "too_close_to_tell": 3}, "on_each_pair's_order": {"agree": 68, "disagree": 3, "too_close_to_tell": 7}}, "PBE0-D3(BJ) against ωB97M-V": {"on_each_member's_sign": {"agree": 10, "disagree": 0, "too_close_to_tell": 3}, "on_each_pair's_order": {"agree": 73, "disagree": 1, "too_close_to_tell": 4}, "mean_difference": 0.241, "mean_absolute_difference_as_percent_of_the_mean_size": 21.2, "mean_absolute_difference_in_changes_between_members_as_percent_of_their_mean_size": 7.3}, "r²SCAN-D4 against ωB97M-V": {"on_each_member's_sign": {"agree": 9, "disagree": 1, "too_close_to_tell": 3}, "on_each_pair's_order": {"agree": 70, "disagree": 3, "too_close_to_tell": 5}, "mean_difference": 0.523, "mean_absolute_difference_as_percent_of_the_mean_size": 46.0, "mean_absolute_difference_in_changes_between_members_as_percent_of_their_mean_size": 24.7}, "B2GP-PLYP-D3(BJ) against ωB97M-V": {"on_each_member's_sign": {"agree": 10, "disagree": 0, "too_close_to_tell": 3}, "on_each_pair's_order": {"agree": 72, "disagree": 1, "too_close_to_tell": 5}, "mean_difference": 0.265, "mean_absolute_difference_as_percent_of_the_mean_size": 23.8, "mean_absolute_difference_in_changes_between_members_as_percent_of_their_mean_size": 19.2}, "CCSD(T) against ωB97M-V": {"on_each_member's_sign": {"agree": 10, "disagree": 0, "too_close_to_tell": 3}, "on_each_pair's_order": {"agree": 70, "disagree": 2, "too_close_to_tell": 6}, "mean_difference": 0.159, "mean_absolute_difference_as_percent_of_the_mean_size": 16.8, "mean_absolute_difference_in_changes_between_members_as_percent_of_their_mean_size": 15.9}}}]}